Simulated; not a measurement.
{"formula": "CrMoO4F", "space_group": "P4/nmm", "property": "electric field gradients and quadrupole couplings", "method": {"name": "r²SCAN+U (U = 1 eV on Cr and 2.7 eV on Mo)", "program": "dft", "known_error": "In our tests on 74 crystals, none a known magnet or with a U, 83 quadrupole couplings lay typically 10% from the measured ones, but small ones can be far off, and in four salts with nearly degenerate d orbitals Fe's Mössbauer splittings were mostly 1.6 to 3 times too large."}, "notes": ["The gradients are for atoms at rest. Vzz is the tensor's principal value of largest size. A coupling is the size of eQVzz/h, for the isotope's tabulated quadrupole moment Q (Stone, IAEA, INDC(NDS)-0833, 2021).", "The gradients are those of the magnetic state, whose order, uneven filling of the orbitals or slight distortion can give a site a gradient or an asymmetry that the structure's symmetry forbids. Where it makes a site's atoms differ, the largest is given. An NQR line leaves out the hyperfine field of that order, which would split it.", "The remaining notes are on the crystal's structure and ground state.", "In our tests on oxides, the gap in r²SCAN with a U missed measured ones by 0.5 eV on average, and was about as often too wide as too narrow.", "r²SCAN+U can choose the wrong magnetic order, or give one to a crystal that really has none."], "values": {"sites": {"Cr": {"Vzz_1e21_V_per_m2": 5.28, "asymmetry": 0.03, "isotope": "53Cr", "quadrupole_coupling_size_MHz": 19.2, "highest_NQR_line_MHz": 9.58}, "Mo": {"Vzz_1e21_V_per_m2": 9.07, "asymmetry": 0.03, "isotope": "95Mo", "quadrupole_coupling_size_MHz": 4.82, "highest_NQR_line_MHz": 1.45}, "O": {"Vzz_1e21_V_per_m2": 4.77, "asymmetry": 0.25, "Vzz_axis": "at 17° to its shortest bond (to Mo)", "isotope": "17O", "quadrupole_coupling_size_MHz": 2.95, "highest_NQR_line_MHz": 0.875}, "F": {"Vzz_1e21_V_per_m2": 14.5, "asymmetry": 0.0}}}, "structure": {"origin_choice": 2, "cell": {"a": 6.824, "c": 3.941}, "sites": [["Cr", "2c", 0.25, 0.25, 0.252], ["Mo", "2a", 0.75, 0.25, 0], ["O", "8i", 0.25, 0.5352, 0.2492], ["F", "2c", 0.25, 0.25, 0.7513]], "relaxed_in": "r²SCAN+U (U = 1 eV on Cr and 2.7 eV on Mo)", "starting_structure": "a calculated one from the Open Quantum Materials Database"}, "ground_state": {"method": "r²SCAN+U", "program": "dft", "energy_above_hull_meV_per_atom": 21, "magnetic_order": "antiferromagnetic"}, "notes_on_the_results": {"notes": ["By Löwdin's projections, O's p orbital along the axis of Vzz holds 1.53 electrons, and the two across it 1.66 each on average. These counts move charge from anions to cations, so they compare only between sites with like neighbours, and to about 0.03 electron. In our tests an imbalance of under 0.2 electron followed the gradient poorly."]}, "run_times": {"this_property": ["r²SCAN+U single point with electric field gradients (28 atoms, 96 k-points, spin-polarised): 25 s on 16 vCPUs (AMD EPYC).", "r²SCAN+U single point (28 atoms, 96 k-points, spin-polarised): 27 s on 16 vCPUs (AMD EPYC).", "Together these used 14 vCPU-minutes."]}}